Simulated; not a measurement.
{"formula": "WP2", "space_group": "Cmc2_1", "property": "Seebeck coefficient against doping and temperature", "of": {"carriers": "electrons"}, "method": {"name": "Boltzmann equation at a constant relaxation time, on HSE06's bands with spin–orbit coupling, as our own script fitted them to its levels and r²SCAN's", "program": "The DFT code and BoltzTraP2 26.3.1", "known_error": "In our tests on five undoped semimetals at 300 K, it had the wrong sign in two, and missed the measured coefficients by 8 to 79 μV/K, while it gave another, Fe₂VAl, a false gap of about 1 eV. In later tests with the DFT code on ScAs and WSi₂, whose bands overlap by over 1 eV, it had the right signs, and missed their small coefficients by up to 7 μV/K. Our only test on a doped crystal whose bands overlap by over 0.1 eV in r²SCAN was Cu₃SbSe₄, which is really a semiconductor, and there it missed measured coefficients by up to 370 μV/K."}, "notes": ["BoltzTraP2 interpolated the bands from 606 k-points that symmetry leaves distinct, and misses further points near the edges by about 6 meV.", "Each mass is that of one parabolic band with as many electrons and the same conductivity or Seebeck coefficient. Those are of the electrons alone, and count the undoped crystal's own among them.", "The values without an axis are for grains of all orientations side by side.", "While one sign of carrier conducts, the coefficient depends on how the relaxation time changes with energy, and not on its length. The second set of values has scattering in proportion to the density of states, which in doped crystals missed measurements by more, nearly always falling short, and sometimes had the wrong sign. Among undoped semimetals it had the measured sign in CoSi, NbP, NbAs, TaAs and ScAs, but on r²SCAN's bands not in Fe₂VAl.", "Doping only moves the Fermi level in the static crystal's bands, which is crude at 10²¹ per cm³. Phonon drag and polarons are left out, and whether the crystal can be so doped or so heated isn't calculated.", "The remaining notes are on the crystal's structure and ground state.", "A real form can lie above another if it is made at high pressure or temperature. DFT can also misrank two forms, as r²SCAN puts rutile above anatase, and hcp Co above bcc."], "caution": "Some of these results are doubtful; see the notes after them.", "structure": {"cell": {"a": 3.184, "b": 11.17, "c": 4.99}, "sites": [["W", "4a", 0, 0.0934, 0], ["P", "4a", 0, 0.2994, 0.1986], ["P", "4a", 0, 0.4308, 0.8815]], "relaxed_in": "r²SCAN", "starting_structure": "a measured one from the Crystallography Open Database"}, "values": {"net_doping_per_cm3": [1e+18, 1e+19, 1e+20, 1e+21], "seebeck_coefficient_microvolt_per_K": {"300 K": [3, 3, 3, -2], "600 K": [3, 2, 2, -7], "900 K": [1, 1, 0, -12]}, "seebeck_coefficient_with_scattering_by_density_of_states_microvolt_per_K": {"300 K": [-1, -1, -3, -58], "600 K": [-34, -34, -38, -67], "900 K": [-54, -54, -57, -62]}, "seebeck_coefficient_by_axis_microvolt_per_K": {"a": {"300 K": [3, 3, 3, 0], "600 K": [3, 3, 3, -4], "900 K": [1, 1, 0, -9]}, "b": {"300 K": [-13, -13, -13, -11], "600 K": [-23, -23, -23, -23], "900 K": [-30, -30, -30, -32]}, "c": {"300 K": [12, 12, 12, 5], "600 K": [18, 18, 17, 3], "900 K": [20, 20, 19, -1]}}, "conductivity_over_relaxation_time_1e18_per_ohm_m_s": {"300 K": [93, 93, 93, 91], "600 K": [94, 94, 93, 94], "900 K": [96, 96, 96, 98]}, "conductivity_over_relaxation_time_by_axis_1e18_per_ohm_m_s": {"a": {"300 K": [100, 100, 100, 100], "600 K": [100, 100, 100, 100], "900 K": [110, 110, 110, 110]}, "b": {"300 K": [66, 66, 67, 77], "600 K": [66, 66, 67, 79], "900 K": [69, 69, 70, 82]}, "c": {"300 K": [110, 110, 110, 95], "600 K": [110, 110, 110, 100], "900 K": [110, 110, 110, 110]}}, "undoped_seebeck_coefficient_microvolt_per_K": {"300 K": 3, "600 K": 3, "900 K": 1}, "undoped_seebeck_coefficient_with_scattering_by_density_of_states_microvolt_per_K": {"300 K": -1, "600 K": -34, "900 K": -54}, "undoped_seebeck_coefficient_by_axis_microvolt_per_K": {"a": {"300 K": 3, "600 K": 3, "900 K": 1}, "b": {"300 K": -13, "600 K": -23, "900 K": -30}, "c": {"300 K": 12, "600 K": 18, "900 K": 20}}, "undoped_conductivity_over_relaxation_time_1e18_per_ohm_m_s": {"300 K": 93, "600 K": 94, "900 K": 96}, "undoped_conductivity_over_relaxation_time_by_axis_1e18_per_ohm_m_s": {"a": {"300 K": 100, "600 K": 100, "900 K": 110}, "b": {"300 K": 66, "600 K": 66, "900 K": 69}, "c": {"300 K": 110, "600 K": 110, "900 K": 110}}, "undoped_carriers_of_each_sign_per_cm3": {"300 K": 9.8e+20, "600 K": 9.9e+20, "900 K": 1e+21}, "fermi_level_above_the_conduction_band_bottom_eV": {"300 K": [0.6, 0.6, 0.61, 0.7], "600 K": [0.6, 0.6, 0.61, 0.71], "900 K": [0.61, 0.61, 0.62, 0.73]}, "conductivity_mass_in_electron_masses": {"300 K": [0.39, 0.39, 0.39, 0.43], "600 K": [0.4, 0.4, 0.4, 0.44], "900 K": [0.41, 0.41, 0.41, 0.45]}, "seebeck_mass_in_electron_masses": {"300 K": [0.5, 0.5, 0.49, 0.48], "600 K": [0.52, 0.52, 0.51, 0.5], "900 K": [0.53, 0.53, 0.53, 0.52]}, "highest_power_factor_over_relaxation_time_1e10_W_per_m_K2_s": {"300 K": 0.023, "600 K": 0.46, "900 K": 1.5}, "doping_at_that_power_factor_per_cm3": {"300 K": 1e+21, "600 K": 1e+21, "900 K": 1e+21}, "seebeck_coefficient_at_that_power_factor_microvolt_per_K": {"300 K": -2, "600 K": -7, "900 K": -12}, "overlap_of_these_bands_eV": 0.75}, "ground_state": {"method": "r²SCAN", "program": "dft", "energy_above_hull_meV_per_atom": 15, "magnetic_order": "none"}, "notes_on_the_results": {"notes": ["The bands are r²SCAN's, corrected by a fit to HSE06's own levels at 76 k-points. Near the edges the fit misses a point that is left out of it by about 8 meV, on average.", "The bands have an overlap of 0.75 eV, against an overlap of 0.76 eV in r²SCAN with spin–orbit coupling. A narrow gap or an overlap can change much with the method, and these results with it.", "Within 0.3 eV of their bottom, the conduction bands have minima at a point near k = (0.1, 0.83, 0.06) (2 valleys, with one spin). Here k is in the reciprocal axes of the conventional cell. Valleys with a barrier of under 15 meV between them count as one. Where the coupling parts the spins, a valley that is named for a point may lie beside it.", "If the real crystal has a gap, even HSE06 may leave it too narrow or closed, since the structure was relaxed without one, which can move the bonds that set it.", "The undoped crystal's own electrons and holes change the coefficient by 10 μV/K or more up to 10²¹ per cm³ at 300 K, up to 10²¹ at 600 K and up to 10²¹ at 900 K, and the second set's often at heavier doping and lower temperature too. Those values, of which some even have their sign reversed, hang on the overlap, and on giving electrons and holes the same relaxation time.", "The undoped values hang on the overlap, and the coefficient above all on the assumption that electrons and holes have the same relaxation time. At 300, 600 and 900 K the two sets disagree even in its sign, so the bands alone don't settle it.", "The highest power factor is sought among the dopings of 10¹⁷ to 10²¹ per cm³ that give the coefficient the carriers' own sign, and leave the Fermi level within 0.5 eV of the overlap. At 300, 600 and 900 K it is still rising at one of those limits. At 300, 600 and 900 K its coefficient is under 100 μV/K in size, so the carriers' own conduction of heat would leave a poor thermoelectric.", "The remaining notes are on the crystal's structure and ground state.", "The crystal lies 15 meV per atom above another structure of this formula, one from our own calculations in space group P-6m2."]}, "run_times": {"this_property": ["r²SCAN+SOC single point with band energies, 8 runs (6 atoms, 648 k-points): from 12 s (bands at 30 k-points) to 31 s (bands at 99 k-points) on 16 vCPUs (AMD EPYC), summing to 2.6 min.", "Gaussian-process model of a hybrid's correction to the bands, 4 runs: 2 to 3 s each on 4 vCPUs (AMD EPYC), summing to 9 s.", "HSE06+SOC single point with band energies, 3 runs (6 atoms, 135 k-points, light settings): from 5.7 min (bands at 14 k-points) to 6.8 min (bands at 18 k-points) on 16 vCPUs (AMD EPYC), summing to 18 min.", "BoltzTraP2, band interpolation and Boltzmann transport (6 atoms, 14 bands, 606 irreducible k-points): 17 s on 4 vCPUs (AMD EPYC).", "BoltzTraP2, band interpolation and search for valleys (6 atoms, 14 bands, 606 irreducible k-points): 10 s on 4 vCPUs (AMD EPYC).", "Together these used 5.6 vCPU-hours."]}}